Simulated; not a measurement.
{"formula": "Sr6NiRu2O12", "space_group": "C2/m", "property": "electronic permittivity and Born charges", "method": {"name": "HSE06 perturbation theory, with the ions held, on the structure from r²SCAN+U (U = 2.4 eV on Ni), in its magnetic order", "program": "dft", "known_error": "In our tests of HSE06 on 15 magnetic insulators, beside four in which it gave no value or didn't finish, the electronic permittivity was typically 6% from the measured one, and no crystal's mean error was much over 10%, except in two compounds of Eu, whose values were 20 and 51% too high, but no tested crystal had a moment on a 4d or 5d metal."}, "notes": ["The indices and the reflectance, at normal incidence, hold well below the gap and above the vibrations, and the polarisability is by Clausius and Mossotti's relation. A single permittivity is a mean over directions, and the single index and the reflectance follow from the mean electronic permittivity. The principal indices are listed lowest first, and the birefringence is their spread.", "Tensors have x along a and y in the plane of a and b, and a Born tensor is that of the atom at its site's listed position, with a row for each direction of the field. An element's sites are numbered in the structure's order.", "The structure's stability wasn't tested in HSE06.", "The remaining notes are on the crystal's structure and ground state.", "r²SCAN+U can choose the wrong magnetic order, or give one to a crystal that really has none."], "caution": "Some of these results are doubtful; see the notes after them.", "values": {"electronic_permittivity": 4.97, "refractive_index": 2.23, "principal_refractive_indices": [2.118, 2.277, 2.29], "birefringence": 0.172, "reflectance_below_the_gap": 0.145, "electronic_polarisability_Å3_per_formula_unit": 39.1, "electronic_permittivity_tensor": [[5.18, 0, 0], [0, 5.24, 0], [0, 0, 4.49]], "born_charges_e": [{"site": "Sr1", "mean": 2.42, "tensor": [[2.16, 0, 0.31], [0, 2.48, 0], [0.16, 0, 2.6]]}, {"site": "Sr2", "mean": 2.55, "tensor": [[2.23, 0, -0.36], [0, 2.6, 0], [-0.17, 0, 2.81]]}, {"site": "Sr3", "mean": 2.61, "tensor": [[2.91, 0, 0.03], [0, 2.11, 0], [0.02, 0, 2.82]]}, {"site": "Ni", "mean": 2.29, "tensor": [[2.54, 0, 0.04], [0, 2.44, 0], [0.01, 0, 1.9]]}, {"site": "Ru", "mean": 6.32, "tensor": [[6.77, 0, -0.04], [0, 7.19, 0], [-0.03, 0, 5.01]]}, {"site": "O1", "mean": -2.95, "tensor": [[-3.69, 2.32, 0.01], [2.59, -4.05, 0.01], [0, 0.01, -1.13]]}, {"site": "O2", "mean": -2.49, "tensor": [[-2.43, 0, -0.03], [0, -2.21, 0], [0, 0, -2.82]]}, {"site": "O3", "mean": -2.44, "tensor": [[-1.71, 0, 0.09], [0, -1.78, 0], [0.04, 0, -3.84]]}, {"site": "O4", "mean": -2.43, "tensor": [[-1.69, 0, -0.04], [0, -1.79, 0], [-0.03, 0, -3.81]]}, {"site": "O5", "mean": -2.36, "tensor": [[-2.9, -1.24, 0], [-1.21, -2.88, 0.03], [0.01, 0.02, -1.29]]}]}, "structure": {"cell": {"a": 16.538, "b": 5.517, "c": 6.882, "beta": 113.59}, "sites": [["Sr", "4i", 0.112, 0, 0.7089], ["Sr", "4i", 0.2075, 0, 0.2907], ["Sr", "4i", 0.4516, 0, 0.7127], ["Ni", "2a", 0, 0, 0], ["Ru", "4i", 0.3339, 0, 0.0009], ["O", "4e", 0.25, 0.25, 0], ["O", "4i", 0.0561, 0, 0.3305], ["O", "4i", 0.2805, 0, 0.683], ["O", "4i", 0.3855, 0, 0.3162], ["O", "8j", 0.0859, 0.2581, 0.0001]], "relaxed_in": "r²SCAN+U (U = 2.4 eV on Ni)", "starting_structure": "a guess, made by putting other elements into another crystal's structure, and relaxing or resizing it with learned potentials"}, "ground_state": {"method": "r²SCAN+U", "program": "dft", "energy_above_hull_meV_per_atom": 0, "magnetic_order": "antiferromagnetic"}, "notes_on_the_results": {"notes": ["Where the gap without exact exchange is narrow or closed, as it is here, HSE06's electronic permittivity can be far off.", "The remaining notes are on the crystal's structure and ground state.", "The crystal has moments on Ru, which has no U, and in our tests on such compounds the gap in r²SCAN+U was typically a third of HSE06's.", "The ground state leaves out spin–orbit coupling, which is strong on Ru, and can change or remove the moments, and with them the order and any gap."]}, "run_times": {"this_property": ["HSE06 single point (42 atoms, 24 k-points, spin-polarised): 3.2 min on 16 vCPUs (Intel Xeon).", "HSE06 DFPT permittivity and Born charges with their ground state (42 atoms, 24 k-points, further k-points of its own for the field's response, spin-polarised): 56 min on 32 vCPUs (Intel Xeon).", "Together these used 31 vCPU-hours."]}}